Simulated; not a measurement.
{"material": "amorphous SiO₂/largely crystalline HfO₂ with an oxide layer of 75% Th and 25% Ge", "family": "dipole layers between amorphous silica and largely crystalline hafnia", "design": {"dopant": "Ge", "codopant": "Th", "share": 75}, "added_cations_1e14_per_cm2": {"Ge": 1.81, "Th": 5.44}, "method": "Learned potentials made this structure. NEP89 quenched the two films, and PET-MAD relaxed them, and then, with every mass set to 25 u, melted the middle of the stack at 5000 K, held it at 3200 K for 4.5 ps, cooled it to 1400 K in 9 ps and then to 100 K, and relaxed it. r²SCAN at 500 eV (PAW, Γ point, dipole correction) then relaxed it for up to 12 steps, towards 0.12 eV/Å. Atoms tagged 0 stayed where the potentials put them, and those tagged 2 moved as one body. The undoped stacks' and crystalline oxides' values were calculated beforehand in the DFT code, with the same PAW files. A threshold shift is the vacuum step of a blank, which is the same stack with a layer of HfO₂, less this stack's.", "check_against_measurements": "This method missed its check: for six elements, differences between mean shifts were 0.32 V off, where 0.25 was allowed and predicting no change gives 0.44. That supports a large change's direction, and not its size. The other quantities are unchecked. No measured shift was compared for Ge. No measured shift was compared for Th.", "limits": "There is no silicon channel, gate metal or fixed charge, and the layer was put at the interface by hand. The potentials have no explicit long-range electrostatics. PET-MAD's energies favour large dipoles more than r²SCAN's do, so it probably exaggerates differences between layers. The slab's free faces can set its gap. The melt's height is fixed by an assumed volume for each oxide, which the added thickness mostly repeats.", "note": "This is one small glass. Its step scatters from glass to glass by 0.6 to 1.2 V, depending on the layer, so only the mean of many is a prediction. A state's shares are as the DFT code divides it among the atoms, and another division would give other shares.", "zero_of_the_shifts": "The blank only adds HfO₂ to HfO₂, which should shift nothing, yet its vacuum step lies 0.26 ± 0.05 V from that of the stack with no layer, for an unknown cause. So the zero of these shifts is unsure by about that much, and those from the blank were mostly more negative than the measured ones.", "threshold_shift_of_all_cells_V": {"mean": -0.305, "standard_error": 0.062, "cells": 126, "mean_from_the_stack_with_no_layer": -0.036}, "r2SCAN": {"vacuum_step_hafnia_less_silica_eV": -1.278, "slab_gap_eV": 4.01, "highest_filled_state_shares": {"O": 0.96, "Si": 0.0, "Hf": 0.02, "Ge": 0.0, "Th": 0.02}, "lowest_empty_state_shares": {"O": 0.47, "Si": 0.0, "Hf": 0.3, "Ge": 0.05, "Th": 0.18}, "threshold_shift_V": 0.302, "largest_force_left_eV_per_angstrom": 0.089, "dopants": {"Ge": {"effective_coordination_number": 4.41, "oxygen_bond_angstrom": 1.803, "share_of_its_oxygens_on_Si": 0.12, "share_of_its_oxygens_on_Hf": 0.75}, "Th": {"effective_coordination_number": 5.76, "oxygen_bond_angstrom": 2.362, "share_of_its_oxygens_on_Si": 0.38, "share_of_its_oxygens_on_Hf": 0.66}}, "Si_O_Si_bridges": 41, "oxygens_on_one_Si": 14, "O_O_bonds": 0}, "structure_from_the_learned_potentials": {"cell_angstrom": [10.5, 10.5, 30.0], "elements": "O O O O O O Si O Si Si Si O O O O O Si Si Si O O O O O O Si Si Si O O O Si O O O O Si O O O O Si O O O O Si Si O O Si Si O O Si O O O O O Si Si Si Si O O O Si O O O Si O O Hf O O Hf O Hf O O O Hf O Hf O O O O Hf O Hf Hf Hf Hf O O O O O O Hf O O O Hf O Hf O O O O Hf O O Hf Hf O O O Hf O O Hf O Hf O O O Hf Hf O O O Hf Hf O O O O Hf O O O Ge O O O O Th O O Th O O Ge O O Th O Th O O Th Th O O", "tags": "101110011011010001010010011000100001011110010000100011110011111001010101211122122221221112212111211211222111121122221212211221122111221221112221111111111111111111111111", "positions_angstrom": [[7.979, 2.445, 10.275], [5.072, 6.774, 6.71], [9.954, 4.751, 10.154], [7.939, 4.296, 11.94], [3.453, 6.558, 10.856], [7.881, 7.636, 6.373], [1.552, 8.604, 6.715], [6.541, 8.217, 10.991], [4.176, 5.373, 10.015], [4.148, 9.952, 6.548], [7.62, 9.396, 11.223], [5.744, 5.763, 10.066], [2.979, 3.093, 6.617], [5.857, 2.534, 11.849], [3.766, 5.393, 8.44], [9.77, 1.144, 8.805], [4.413, 2.364, 6.849], [9.31, 6.632, 14.054], [8.202, 1.289, 9.208], [3.923, 3.887, 10.624], [1.189, 4.68, 8.199], [5.832, 3.13, 6.541], [0.701, 9.942, 10.223], [2.469, 7.542, 7.58], [9.342, 5.638, 5.652], [1.937, 6.718, 11.456], [5.717, 9.324, 13.675], [9.357, 4.074, 6.098], [6.7, 7.83, 8.564], [0.802, 9.751, 7.579], [1.06, 6.637, 10.088], [0.252, 5.694, 9.06], [4.373, 0.968, 6.0], [9.897, 6.681, 8.06], [2.63, 5.498, 6.117], [8.183, 6.438, 10.324], [3.447, 0.871, 9.002], [8.012, 1.865, 13.054], [1.43, 8.18, 12.042], [4.387, 6.416, 18.939], [9.648, 6.179, 12.506], [7.42, 2.819, 6.821], [1.883, 1.278, 8.819], [7.112, 7.238, 16.852], [0.444, 3.66, 6.01], [4.423, 2.023, 8.437], [1.805, 4.212, 6.742], [0.62, 0.262, 8.818], [6.984, 9.872, 12.656], [3.784, 10.035, 8.14], [9.432, 7.019, 6.519], [6.34, 7.835, 6.987], [4.196, 9.661, 13.273], [1.946, 5.681, 12.696], [6.744, 7.008, 9.95], [3.897, 0.532, 18.466], [8.34, 2.939, 5.412], [7.462, 1.465, 7.754], [5.961, 7.81, 14.127], [3.816, 1.12, 10.6], [0.518, 2.26, 16.097], [8.942, 5.375, 11.272], [4.231, 2.494, 11.424], [3.541, 6.37, 7.165], [8.438, 3.956, 7.496], [7.629, 10.449, 9.983], [2.795, 9.296, 5.843], [7.507, 2.739, 11.8], [5.598, 9.187, 6.423], [9.173, 9.0, 11.518], [0.24, 7.899, 5.976], [0.288, 9.337, 11.668], [7.788, 3.269, 22.569], [6.594, 2.745, 18.678], [7.823, 3.271, 20.301], [3.602, 2.454, 12.915], [7.788, 10.27, 22.57], [3.95, 1.515, 23.067], [4.716, 2.978, 16.606], [1.284, 6.764, 24.162], [7.832, 1.517, 24.527], [10.316, 6.766, 22.768], [10.315, 3.266, 22.77], [3.474, 7.522, 17.091], [2.579, 5.015, 24.538], [1.284, 3.264, 24.162], [0.616, 7.407, 19.844], [0.975, 1.732, 17.623], [4.027, 8.424, 20.985], [7.831, 5.016, 24.525], [6.539, 3.264, 24.156], [9.623, 9.91, 18.742], [9.202, 5.015, 23.054], [3.272, 10.281, 20.264], [2.542, 3.415, 20.513], [10.236, 1.266, 19.464], [0.138, 1.515, 24.582], [6.461, 4.954, 19.85], [4.476, 5.809, 16.506], [5.392, 1.514, 24.588], [1.902, 9.13, 16.655], [0.972, 2.349, 20.449], [1.285, 10.264, 24.162], [0.138, 5.016, 24.584], [2.538, 6.768, 22.58], [3.762, 5.09, 21.018], [6.283, 6.232, 15.342], [6.565, 8.963, 19.013], [0.867, 8.928, 18.383], [10.314, 10.264, 22.771], [4.794, 8.86, 16.644], [8.012, 9.927, 16.6], [5.062, 10.264, 22.775], [6.538, 6.763, 24.156], [2.579, 1.518, 24.539], [5.391, 8.513, 24.587], [2.68, 6.707, 20.33], [9.202, 1.515, 23.055], [8.836, 1.584, 20.914], [2.537, 3.269, 22.579], [7.789, 6.768, 22.569], [5.2, 4.491, 18.138], [1.316, 5.132, 20.128], [2.579, 8.517, 24.536], [3.951, 8.514, 23.065], [9.828, 5.273, 18.041], [8.224, 8.386, 17.934], [5.392, 5.014, 24.587], [7.831, 8.516, 24.524], [3.708, 1.597, 20.951], [3.082, 1.988, 17.243], [8.042, 3.235, 17.068], [0.137, 8.513, 24.584], [5.063, 3.264, 22.775], [2.756, 8.287, 18.908], [6.539, 10.263, 24.157], [9.202, 8.514, 23.054], [8.017, 5.797, 14.51], [3.648, 0.863, 15.617], [8.498, 7.105, 19.63], [5.063, 6.764, 22.773], [3.95, 5.014, 23.066], [2.537, 10.271, 22.58], [1.393, 10.366, 19.772], [9.755, 3.232, 16.038], [0.164, 6.166, 16.77], [2.952, 7.446, 14.947], [9.228, 8.237, 14.282], [0.229, 0.883, 15.284], [6.783, 4.693, 16.816], [5.898, 0.092, 17.164], [9.143, 4.828, 20.824], [10.09, 7.776, 17.198], [6.276, 7.103, 20.356], [7.204, 1.898, 15.919], [0.424, 10.244, 12.995], [10.052, 5.924, 19.731], [1.905, 3.085, 15.73], [6.149, 10.47, 14.781], [2.786, 5.23, 14.677], [9.107, 2.816, 18.758], [5.311, 2.381, 14.436], [5.036, 4.639, 14.292], [3.453, 3.464, 18.692], [8.731, 0.007, 14.449], [2.331, 9.68, 14.489], [0.068, 6.0, 15.016], [1.875, 6.028, 17.004]]}, "structure_after_r2SCAN": {"cell_angstrom": [10.5, 10.5, 30.0], "elements": "O O O O O O Si O Si Si Si O O O O O Si Si Si O O O O O O Si Si Si O O O Si O O O O Si O O O O Si O O O O Si Si O O Si Si O O Si O O O O O Si Si Si Si O O O Si O O O Si O O Hf O O Hf O Hf O O O Hf O Hf O O O O Hf O Hf Hf Hf Hf O O O O O O Hf O O O Hf O Hf O O O O Hf O O Hf Hf O O O Hf O O Hf O Hf O O O Hf Hf O O O Hf Hf O O O O Hf O O O Ge O O O O Th O O Th O O Ge O O Th O Th O O Th Th O O", "tags": "101110011011010001010010011000100001011110010000100011110011111001010101211122122221221112212111211211222111121122221212211221122111221221112221111111111111111111111111", "positions_angstrom": [[7.959, 2.451, 10.259], [5.072, 6.774, 6.71], [9.958, 4.779, 10.178], [7.852, 4.407, 11.858], [3.438, 6.619, 10.828], [7.881, 7.636, 6.373], [1.552, 8.604, 6.715], [6.55, 8.236, 11.012], [4.163, 5.417, 10.014], [4.148, 9.952, 6.548], [7.603, 9.448, 11.151], [5.733, 5.794, 10.085], [2.979, 3.093, 6.617], [5.823, 2.637, 11.813], [3.766, 5.393, 8.44], [9.77, 1.144, 8.805], [4.413, 2.364, 6.849], [9.162, 6.838, 13.973], [8.202, 1.289, 9.208], [3.889, 3.919, 10.563], [1.189, 4.68, 8.199], [5.832, 3.13, 6.541], [0.714, 9.951, 10.203], [2.469, 7.542, 7.58], [9.342, 5.638, 5.652], [1.913, 6.789, 11.41], [5.654, 9.781, 13.486], [9.357, 4.074, 6.098], [6.7, 7.83, 8.564], [0.802, 9.751, 7.579], [1.06, 6.675, 10.037], [0.252, 5.694, 9.06], [4.373, 0.968, 6.0], [9.897, 6.681, 8.06], [2.63, 5.498, 6.117], [8.198, 6.492, 10.251], [3.447, 0.871, 9.002], [8.074, 2.062, 13.008], [1.39, 8.239, 11.982], [4.168, 7.077, 18.777], [9.568, 6.286, 12.479], [7.42, 2.819, 6.821], [1.883, 1.278, 8.819], [6.938, 7.902, 16.618], [0.444, 3.66, 6.01], [4.423, 2.023, 8.437], [1.805, 4.212, 6.742], [0.62, 0.262, 8.818], [6.944, 10.163, 12.452], [3.784, 10.035, 8.14], [9.432, 7.019, 6.519], [6.34, 7.835, 6.987], [4.138, 10.07, 13.073], [1.862, 5.766, 12.644], [6.734, 7.034, 9.958], [3.736, 1.165, 18.316], [8.34, 2.939, 5.412], [7.462, 1.465, 7.754], [5.877, 8.269, 13.946], [3.817, 1.141, 10.59], [0.258, 2.641, 15.942], [8.92, 5.452, 11.243], [4.196, 2.54, 11.373], [3.541, 6.37, 7.165], [8.438, 3.956, 7.496], [7.616, 10.42, 9.861], [2.795, 9.296, 5.843], [7.472, 2.842, 11.749], [5.598, 9.187, 6.423], [9.152, 9.074, 11.475], [0.24, 7.899, 5.976], [0.265, 9.384, 11.642], [7.535, 3.996, 22.426], [6.301, 3.467, 18.6], [7.576, 3.966, 20.178], [3.529, 2.584, 12.837], [7.534, 10.997, 22.426], [3.696, 2.242, 22.923], [4.223, 3.888, 16.339], [1.031, 7.491, 24.018], [7.579, 2.244, 24.383], [10.063, 7.493, 22.624], [10.062, 3.993, 22.626], [3.222, 8.092, 16.97], [2.326, 5.742, 24.394], [1.031, 3.991, 24.018], [0.411, 8.078, 19.684], [0.737, 2.181, 17.481], [3.802, 9.131, 20.844], [7.578, 5.744, 24.381], [6.286, 3.991, 24.012], [9.394, 10.522, 18.641], [8.948, 5.742, 22.91], [3.074, 10.989, 20.109], [2.288, 4.114, 20.374], [9.987, 1.896, 19.351], [-0.115, 2.242, 24.439], [6.237, 5.656, 19.745], [4.338, 6.485, 16.355], [5.139, 2.241, 24.444], [1.693, 9.693, 16.514], [0.74, 3.029, 20.254], [1.032, 10.991, 24.019], [-0.116, 5.743, 24.44], [2.285, 7.495, 22.437], [3.525, 5.806, 20.871], [6.124, 6.746, 15.18], [6.344, 9.543, 18.78], [0.677, 9.618, 18.244], [10.061, 10.991, 22.627], [4.379, 9.437, 16.168], [7.929, 10.51, 16.418], [4.809, 10.992, 22.631], [6.285, 7.491, 24.012], [2.326, 2.245, 24.395], [5.138, 9.241, 24.444], [2.435, 7.416, 20.207], [8.949, 2.242, 22.911], [8.604, 2.276, 20.801], [2.284, 3.996, 22.435], [7.536, 7.496, 22.425], [4.94, 5.143, 18.003], [1.07, 5.822, 20.054], [2.326, 9.244, 24.392], [3.698, 9.241, 22.921], [9.635, 5.857, 17.946], [8.077, 8.978, 17.758], [5.138, 5.742, 24.443], [7.578, 9.243, 24.38], [3.461, 2.306, 20.817], [2.863, 2.631, 17.103], [7.741, 3.77, 16.978], [-0.116, 9.24, 24.44], [4.809, 3.992, 22.631], [2.557, 8.958, 18.765], [6.286, 10.99, 24.013], [8.949, 9.242, 22.91], [7.829, 6.063, 14.423], [3.67, 1.493, 15.582], [8.298, 7.744, 19.477], [4.81, 7.491, 22.629], [3.696, 5.741, 22.922], [2.284, 10.998, 22.436], [1.189, 11.03, 19.661], [9.386, 3.457, 15.887], [0.008, 6.725, 16.7], [2.636, 7.902, 14.82], [9.078, 8.442, 14.147], [0.163, 1.27, 15.084], [6.571, 5.301, 16.732], [5.649, 0.484, 16.919], [8.907, 5.504, 20.7], [9.94, 8.355, 17.063], [6.048, 7.763, 20.2], [6.656, 2.46, 16.016], [0.397, 10.364, 12.918], [9.831, 6.589, 19.608], [1.59, 3.554, 15.596], [6.103, 10.934, 14.564], [2.655, 5.664, 14.694], [8.838, 3.432, 18.638], [5.158, 2.959, 14.356], [4.864, 5.208, 14.103], [3.228, 4.068, 18.583], [8.731, 0.224, 14.283], [2.355, 10.15, 14.4], [-0.11, 6.299, 15.005], [1.711, 6.584, 16.993]]}, "run_times": ["melt and quench of 2 cells with the learned potential PET-MAD, 64 runs (168 atoms): 3,576 to 6,918 s each on 4 vCPUs (AMD EPYC, Intel Xeon).", "r²SCAN relaxation, 127 runs (168 atoms): 183 to 1,219 s each on 16 vCPUs (AMD EPYC, Intel Xeon).", "HSE06 single point, 4 runs (168 atoms): 518 to 1,259 s each on 16 vCPUs (AMD EPYC, Intel Xeon)."]}